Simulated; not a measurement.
{"formula": "C11H9F2NO3", "space_group": "P2_1", "property": "orbital make-up of the electronic states", "method": {"name": "r²SCAN+rVV10, with Löwdin's projections of the states", "program": "our DFT code", "known_error": "In our tests on 61 crystals, our DFT code and VASP agreed within 0.05 eV on a centre and 1 point on a share nine times in ten, but another choice of orbitals often changes a share by 10 to 60% of itself, and typically moves a centre by 0.1 eV, or by 0.3 for an early metal's d and 0.7 for a metal's p."}, "notes": ["Our DFT code projects the states on free atoms' orbitals, made orthogonal by Löwdin's method, and our own script averages over energy, so counts and shares are approximate.", "A shell's centre is the mean energy of the middle 80% of its filled states, over all its element's atoms, and its marks are the means around their 10% and 90% points. Its count includes its share of the bonds, so a formally empty shell has one too.", "Energies are from the valence-band top, and states are counted down to −12 eV. A shell may have gaps between its marks, so its centre is a mean and needn't be a level. Weight in a distant band can pull a mark far out, and the centre too.", "The shares of the highest filled and the lowest empty state are means over any states that are degenerate with them. Those within 0.3 eV can differ, since a flatter band nearby can outweigh that state.", "The rest of the states lies in shells that aren't named, such as most elements' outer s, or in no orbital, as between the atoms.", "The remaining notes are on the crystal's structure and ground state.", "In a crystal of molecules, the gap in r²SCAN+rVV10 was typically 35 to 45% narrower than by G₀W₀ in our tests."], "caution": "Some of these results are doubtful; see the notes after them.", "structure": {"cell": {"a": 6.857, "b": 10.388, "c": 7.023, "beta": 100.4}, "sites": [["C", "2a", 0.0492, 0, 0.1679], ["C", "2a", 0.09, 0.0752, 0.0164], ["C", "2a", 0.1354, 0.8794, 0.2067], ["C", "2a", 0.2178, 0.0279, 0.9022], ["C", "2a", 0.263, 0.8363, 0.0892], ["C", "2a", 0.2855, 0.3267, 0.3248], ["C", "2a", 0.2817, 0.4308, 0.4766], ["C", "2a", 0.3068, 0.9078, 0.9348], ["C", "2a", 0.3506, 0.3821, 0.1429], ["C", "2a", 0.3799, 0.7654, 0.6848], ["C", "2a", 0.4411, 0.2237, 0.396], ["H", "2a", 0.0207, 0.1679, 0.9832], ["H", "2a", 0.0546, 0.5354, 0.7456], ["H", "2a", 0.1051, 0.8201, 0.3249], ["H", "2a", 0.1349, 0.288, 0.2897], ["H", "2a", 0.1875, 0.6035, 0.503], ["H", "2a", 0.2846, 0.3313, 0.0105], ["H", "2a", 0.3197, 0.4844, 0.1228], ["H", "2a", 0.3975, 0.1282, 0.3376], ["H", "2a", 0.4754, 0.2167, 0.5532], ["O", "2a", 0.1761, 0.5319, 0.4037], ["O", "2a", 0.2087, 0.7229, 0.6429], ["O", "2a", 0.3633, 0.4221, 0.6448], ["N", "2a", 0.4347, 0.8589, 0.8165], ["F", "2a", 0.2569, 0.0978, 0.7534], ["F", "2a", 0.3489, 0.7202, 0.12]], "relaxed_in": "r²SCAN+rVV10", "starting_structure": "a measured one from the Crystallography Open Database"}, "values": {"filled_shells": {"C 2p": {"electrons_per_atom": 2.6, "centre_eV": -4.69, "lower_mark_eV": -9.1, "upper_mark_eV": -0.7}, "H 1s": {"electrons_per_atom": 0.6, "centre_eV": -5.16, "lower_mark_eV": -9.5, "upper_mark_eV": -2.3}, "O 2p": {"electrons_per_atom": 4.7, "centre_eV": -3.21, "lower_mark_eV": -7.3, "upper_mark_eV": -0.3}, "N 2p": {"electrons_per_atom": 3.4, "centre_eV": -4.89, "lower_mark_eV": -10.4, "upper_mark_eV": -0.4}, "F 2p": {"electrons_per_atom": 5.3, "centre_eV": -5.45, "lower_mark_eV": -8.8, "upper_mark_eV": -2.7}}, "shares_within_0.3_eV_of_the_valence_band_top_percent": {"C 2p": 51, "O 2p": 32, "F 2p": 6, "N 2p": 6, "H 1s": 3, "the rest": 2}, "shares_within_0.3_eV_of_the_conduction_band_bottom_percent": {"C 2p": 87, "O 2p": 3, "F 2p": 2, "H 1s": 2, "N 2p": 1, "the rest": 6}, "shares_of_the_highest_filled_state_percent": {"C 2p": 52, "O 2p": 31, "F 2p": 7, "N 2p": 5, "H 1s": 3, "the rest": 2}, "shares_of_the_lowest_empty_state_percent": {"C 2p": 84, "O 2p": 4, "H 1s": 3, "N 2p": 2, "F 2p": 1, "the rest": 6}}, "ground_state": {"method": "r²SCAN+rVV10", "program": "our DFT code", "energy_above_hull_meV_per_atom": 256, "magnetic_order": "none"}, "notes_on_the_results": {"notes": ["What a shell has below the lowest energy that is counted, as in the 2s bands of N, O and F, is left out, so its count can be short. That limit may run through a band here, so the marks and centres of N 2p may depend on it.", "The remaining notes are on the crystal's structure and ground state.", "Its volume ends 5% smaller than in the measured structure from which it began. The calculation leaves out thermal and zero-point expansion."]}, "run_times": {"this_property": ["Our DFT code, r²SCAN+rVV10 single point with density of states (52 atoms, 48 k-points, 432-point k-mesh for the density of states): 4.7 min on 16 vCPUs (Intel Xeon)."]}}